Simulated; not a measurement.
{"formula": "KErTe2", "space_group": "R-3m", "property": "band gap", "method": {"name": "HSE06, without phonons or spin–orbit coupling, but for the values that name the coupling", "program": "our DFT code", "known_error": "In our tests on six semiconductors with 4f electrons in the core, HSE06's gap was narrower than the measured one, mostly an edge of absorption, by 0.35 eV on average and by up to 0.6."}, "notes": ["Real 4f levels can lie within the gap, and absorb light below it.", "Coordinates of k are in the reciprocal axes of the conventional cell.", "The remaining notes are on the crystal's structure and ground state.", "Er is calculated as trivalent, with its 4f electrons held in the core, so their moment and levels are left out. Its PAW file is pslibrary's, regenerated with an added f projector that was set by agreement with VASP.", "The ground state's values with spin–orbit coupling are our DFT code's without it, plus the changes that VASP finds in r²SCAN, since our DFT code can't add it with our PAW files that hold 4f electrons in the core."], "caution": "The crystal's structure or ground state is in some doubt; see the notes after the results.", "structure": {"cell": {"a": 4.42, "c": 24.286}, "sites": [["K", "3a", 0, 0, 0], ["Er", "3b", 0, 0, 0.5], ["Te", "6c", 0, 0, 0.2365]], "relaxed_in": "r²SCAN+rVV10", "starting_structure": "a measured one from the Crystallography Open Database"}, "values": {"band_gap_eV": 1.95, "gap_type": "indirect", "valence_top_at": "Γ", "conduction_bottom_at": "zone-boundary point k = (0, 0.5, 1)", "least_direct_gap_eV": 3.08, "least_direct_gap_at": "zone-boundary point k = (0, 0.5, 1)", "band_gap_with_spin_orbit_eV": 1.64, "least_direct_gap_with_spin_orbit_eV": 2.68}, "ground_state": {"method": "r²SCAN+rVV10", "program": "our DFT code", "energy_above_hull_meV_per_atom": 0, "band_gap_eV": 1.58, "band_gap_with_spin_orbit_eV": 1.27, "magnetic_order_without_4f_moments": "none"}, "notes_on_the_results": {"notes": ["The gap with spin–orbit coupling is HSE06's, less the 0.31 eV that the coupling takes from the gap in VASP's r²SCAN on this structure. That is only an estimate, and may be too wide, since VASP's band edges weren't searched for. The least direct gap with it is estimated in the same way. The coupling can't be added in our DFT code, since our PAW files with 4f electrons in the core are only scalar-relativistic.", "The remaining notes are on the crystal's structure and ground state.", "The ground state's band edges weren't searched for again with spin–orbit coupling, so its gap with that may be too wide."]}, "run_times": {"this_property": ["Our DFT code, HSE06 single point with band energies (4 atoms, 75 k-points, bands at 3 k-points): 29 s on 16 vCPUs (AMD EPYC)."]}}